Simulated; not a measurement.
{"formula": "CaMgSi2O6", "space_group": "C2/c", "property": "the elastic constants, and the bulk, shear and Young's moduli, in HSE06", "method": {"name": "small strains in HSE06, starting from the crystal as relaxed in HSE06", "program": "dft", "run_in": "HSE06", "as_run": ["The DFT code strained the relaxed crystal in HSE06. Its stresses are corrected for a coarse k-mesh by runs of r²SCAN."], "by_quantity": ["bulk modulus: HSE06, Hill's mean"], "in_general": "The crystal is relaxed in HSE06, with D3 dispersion if its ground state is in HSE06+D3 or has layers, chains or molecules, and strained slightly along each independent direction, in its magnetic order. Each cell's atoms are relaxed on a coarse k-mesh, and r²SCAN's change of stress on a fine one corrects for that, except in magnetic, correlated or nearly gapless insulators. The moduli are Hill's means at 0 K. The DFT code relaxes the crystal and each strained cell's atoms, and gives the stresses. Our own scripts combine them and fit the constants."}, "notes": ["The DFT code strained the relaxed crystal in HSE06. Its stresses are corrected for a coarse k-mesh by runs of r²SCAN."], "values": {"bulk_modulus_in_HSE06_in_GPa": 108, "shear_modulus_in_HSE06_in_GPa": 69, "Young's_modulus_in_HSE06_in_GPa": 172}, "structure": {"cell": {"a": 9.788, "b": 8.942, "c": 5.273, "beta": 106.31}, "sites": [["Ca", "4e", 0, 0.2012, 0.25], ["Mg", "4e", 0, 0.5922, 0.25], ["Si", "8f", 0.2137, 0.0929, 0.7682], ["O", "8f", 0.1158, 0.4125, 0.1426], ["O", "8f", 0.1378, 0.249, 0.681], ["O", "8f", 0.1503, 0.0155, -0.0003]], "relaxed_in": "HSE06", "starting_structure": "a measured one from the Crystallography Open Database"}, "notes_on_the_results": {"notes": ["Elastic constants in GPa (atoms relaxed under strains of about 1%, x along a and y in the plane of a and b): C₁₁ = 201, C₁₂ = 68.2, C₁₃ = 54.9, C₂₂ = 175, C₂₃ = 60.1, C₃₃ = 274, C₄₄ = 80.0, C₅₅ = 54.8, C₆₆ = 69.4, C₁₅ = 24.8, C₂₅ = 15.0, C₃₅ = 24.0, C₄₆ = 7.9.", "A polycrystal, by Hill's mean: bulk modulus 108 GPa, shear modulus 69.5 GPa, Young's modulus 172 GPa, Poisson's ratio 0.23.", "Held at the hybrid's lattice and not its own, and with its atoms relaxed, r²SCAN gives a bulk modulus of 110 GPa and a shear modulus of 71.6 GPa."]}, "run_times": {"this_calculation": ["r²SCAN relaxation in a fixed cell for the elastic constants, 9 runs (20 atoms, 90 k-points): from 19 s (7 steps) to 52 s (8 steps) on 16 vCPUs, summing to 4.7 min.", "HSE06 relaxation in a fixed cell for the elastic constants, 8 runs (20 atoms, 12 k-points): from 32 s (3 steps) to 3.0 min (5 steps) on 16 vCPUs, summing to 15 min.", "r²SCAN single point for the elastic constants, 12 runs (20 atoms): from 4 s (12 k-points) to 18 s (90 k-points) on 4 vCPUs, summing to 87 s.", "r²SCAN single point for the elastic constants, 4 runs (20 atoms, 90 k-points): 3 to 6 s each on 16 vCPUs (AMD EPYC), summing to 18 s.", "Together these used 5.3 vCPU-hours."]}}